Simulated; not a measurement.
{"formula": "Ba3P4", "space_group": "Fdd2", "property": "second-order optical susceptibility", "method": {"name": "r²SCAN perturbation theory to third order, for the electrons at low frequency with the ions held, on the structure from r²SCAN+rVV10", "program": "The DFT code, with our own scripts for the figures over directions", "known_error": "The error of these figures isn't known, since our tests against measurement counted no such run."}, "notes": ["The response has local fields but no excitons, and keeps r²SCAN's own gap, which is about 0.7 eV on its k-mesh, though a mesh can miss the band edges."], "caution": "Some of these results are doubtful; see the notes after them.", "structure": {"cell": {"a": 14.838, "b": 18.179, "c": 6.19}, "sites": [["Ba", "8a", 0, 0, 0], ["Ba", "16b", 0.0055, 0.1692, 0.4922], ["P", "16b", 0.0778, 0.4968, 0.0068], ["P", "16b", 0.097, 0.1729, 0.98]], "relaxed_in": "r²SCAN+rVV10", "starting_structure": "a measured one from the Crystallography Open Database"}, "values": {"powder_d_pm_per_V": null, "largest_d_with_pump_and_harmonic_polarised_alike_pm_per_V": null}, "ground_state": {"method": "r²SCAN+rVV10", "program": "dft", "energy_above_hull_meV_per_atom": 0, "magnetic_order": "none"}, "notes_on_the_results": {"notes": ["This run failed a check, so its figures are only in these notes, as calculated, and aren't given as values. In r²SCAN+rVV10 the least direct gap is only 0.65 eV, under our limit of 0.7 eV, below which a response of third order depends strongly on the gap, and may not be converged.", "d = χ⁽²⁾/2 in pm/V, with x, y and z along a, b and c: d₃₃ = +52.2, d₃₂ = +9.46, d₃₁ = −4.03, and symmetry gives the rest.", "Kurtz and Perry's root mean square over orientations, as for a powder, is 23.8 pm/V. With the pump and its harmonic polarised alike, d reaches 52.2 pm/V, along c.", "The electrons' refractive index at low frequency is 3.091 for light polarised along a, 2.938 along b and 2.720 along c. Miller's ratio, the powder's d over the cube of the mean susceptibility of 7.53, is 0.056 pm/V. The run bounds its own numerical error at 0.73 pm/V in an entry of d.", "The remaining notes are on the crystal's structure and ground state.", "At its size, the gap in r²SCAN+rVV10 is typically 20 to 40% too narrow, by our tests, and can be under half the real one."]}, "run_times": {"this_property": ["r²SCAN DFPT Raman tensors and χ⁽²⁾ with their ground state (14 atoms, 24 k-points, 192-point k-mesh for the density and further k-points of its own for the field's response): 3.7 min on 16 vCPUs (AMD EPYC)."]}}